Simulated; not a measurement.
{"material": "amorphous SiO₂/largely crystalline HfO₂ with an oxide layer of 75% Ge and 25% Dy", "family": "dipole layers between amorphous silica and largely crystalline hafnia", "design": {"dopant": "Dy", "codopant": "Ge", "share": 75}, "added_cations_1e14_per_cm2": {"Dy": 1.81, "Ge": 5.44}, "method": "Learned potentials made this structure. NEP89 quenched the two films, and PET-MAD relaxed them, and then, with every mass set to 25 u, melted the middle of the stack at 5000 K, held it at 3200 K for 4.5 ps, cooled it to 1400 K in 9 ps and then to 100 K, and relaxed it. r²SCAN in our DFT code at 500 eV (PAW, Γ point, dipole correction) then relaxed it for up to 12 steps, towards 0.12 eV/Å. Atoms tagged 0 stayed where the potentials put them, and those tagged 2 moved as one body. The undoped stacks' and crystalline oxides' values were calculated beforehand in our DFT code, with the same PAW files. A threshold shift is the vacuum step of a blank, which is the same stack with a layer of HfO₂, less this stack's. The learned potential is poor for open 4f shells, so it melted Y in place of Dy, and only the DFT relaxation tells the two apart. There Dy is trivalent, with its 4f electrons held in the core, so their levels are left out of the gap.", "check_against_measurements": "This method missed its check: for six elements, differences between mean shifts were 0.32 V off, where 0.25 was allowed and predicting no change gives 0.44. That supports a large change's direction, and not its size. The other quantities are unchecked. Measured with Dy alone, in other stacks: about −0.25 V from a 1 nm cap, of which an unknown share reached the interface (Van Elshocht et al., Journal of Vacuum Science and Technology B 27, 209, 2009). No measured shift was compared for Ge.", "limits": "There is no silicon channel, gate metal or fixed charge, and the layer was put at the interface by hand. The potentials have no explicit long-range electrostatics. PET-MAD's energies favour large dipoles more than r²SCAN's do, so it probably exaggerates differences between layers. The slab's free faces can set its gap. The melt's height is fixed by an assumed volume for each oxide, which the added thickness mostly repeats.", "note": "This is one small glass. Its step scatters from glass to glass by 0.6 to 1.2 V, depending on the layer, so only the mean of many is a prediction. A state's shares are as our DFT code divides it among the atoms, and another division would give other shares.", "caution": "Some of these results are doubtful; see the notes after them.", "zero_of_the_shifts": "The blank only adds HfO₂ to HfO₂, which should shift nothing, yet its vacuum step lies 0.26 ± 0.05 V from that of the stack with no layer, for an unknown cause. So the zero of these shifts is unsure by about that much, and those from the blank were mostly more negative than the measured ones. This layer's mean shift is negative from the blank and positive from the stack with no layer, so the calculation doesn't show which way it moves a threshold.", "threshold_shift_of_all_cells_V": {"mean": -0.14, "standard_error": 0.072, "cells": 127, "mean_from_the_stack_with_no_layer": 0.128}, "r2SCAN": {"vacuum_step_hafnia_less_silica_eV": -3.072, "slab_gap_eV": 2.358, "highest_filled_state_shares": {"Si": 0.05, "O": 0.95, "Hf": 0.0, "Ge": 0.0, "Dy": 0.0}, "lowest_empty_state_shares": {"Si": 0.0, "O": 0.46, "Hf": 0.52, "Ge": 0.02, "Dy": 0.0}, "threshold_shift_V": 1.472, "largest_force_left_eV_per_angstrom": 0.113, "dopants": {"Dy": {"effective_coordination_number": 5.17, "oxygen_bond_angstrom": 2.286, "share_of_its_oxygens_on_Si": 0.4, "share_of_its_oxygens_on_Hf": 0.3}, "Ge": {"effective_coordination_number": 4.17, "oxygen_bond_angstrom": 1.774, "share_of_its_oxygens_on_Si": 0.17, "share_of_its_oxygens_on_Hf": 0.61}}, "Si_O_Si_bridges": 46, "oxygens_on_one_Si": 5, "O_O_bonds": 0}, "structure_from_the_learned_potentials": {"cell_angstrom": [10.5, 10.5, 29.0], "elements": "Si Si Si Si O Si O O O O O O O O Si O Si O O O O Si Si O Si O Si Si O Si O Si O O Si O O Si Si O Si O O O Si O Si O O O O O O O O Si O O O Si O O O O O O Si O O O Si O O O O Hf Hf Hf O O Hf O Hf O Hf O O Hf O O Hf Hf O O Hf Hf O O Hf Hf O O O O Hf O O Hf O Hf O O Hf O O O O O O O Hf O O O O Hf Hf O O O O O Hf Hf O O O O O O O O Hf Hf O O Ge O O O Dy O O Ge Ge Ge O O Ge O O O Ge O Dy O O", "tags": "10110101010010101001100110010000001010010001110011011111001011010101111012222222211112211112212111111122111221212121221211121121221112221212222211111111111111111111111", "positions_angstrom": [[4.111, 0.378, 11.489], [0.029, 0.477, 6.15], [5.331, 3.081, 12.132], [2.099, 2.139, 9.894], [0.359, 4.674, 5.511], [9.639, 2.644, 10.92], [9.82, 3.483, 7.533], [8.948, 1.383, 11.698], [0.684, 6.24, 7.72], [7.747, 9.757, 12.277], [0.181, 1.954, 5.498], [3.672, 9.9, 7.802], [10.494, 7.551, 9.933], [10.15, 7.222, 5.522], [4.438, 3.892, 9.445], [7.643, 7.976, 5.6], [10.341, 6.191, 9.114], [6.54, 6.491, 7.398], [8.519, 3.264, 5.23], [4.78, 10.286, 10.15], [1.617, 8.035, 11.964], [5.299, 6.483, 8.41], [2.772, 0.63, 7.201], [4.317, 4.201, 12.696], [8.948, 10.197, 11.333], [7.267, 3.893, 7.452], [9.726, 9.904, 8.671], [3.262, 5.326, 13.25], [4.418, 3.445, 7.901], [9.18, 8.419, 6.026], [9.658, 9.838, 5.35], [4.358, 3.107, 6.331], [4.987, 6.878, 5.319], [2.139, 1.494, 8.429], [0.4, 5.058, 11.844], [1.559, 10.446, 6.358], [2.075, 1.389, 13.752], [0.732, 6.16, 6.09], [6.57, 6.749, 5.809], [5.112, 7.967, 9.042], [3.713, 6.039, 5.982], [9.44, 8.628, 7.645], [3.912, 6.239, 7.586], [5.373, 3.082, 10.517], [4.002, 9.154, 9.221], [4.337, 5.268, 20.165], [8.556, 4.02, 8.407], [9.779, 0.637, 7.594], [5.092, 1.429, 12.395], [10.051, 6.264, 12.515], [2.232, 6.563, 5.589], [0.538, 2.26, 10.246], [5.178, 5.345, 9.555], [10.406, 9.606, 11.577], [8.574, 3.212, 9.825], [1.014, 8.739, 10.548], [7.074, 5.351, 5.159], [8.817, 5.601, 8.73], [10.037, 3.669, 12.146], [9.993, 3.36, 5.922], [0.464, 5.129, 10.23], [2.822, 1.232, 11.026], [3.708, 4.437, 5.634], [0.69, 9.836, 9.298], [3.584, 1.677, 6.242], [1.818, 4.905, 12.63], [7.146, 3.866, 5.828], [2.901, 3.584, 9.915], [2.659, 8.638, 9.928], [8.556, 10.122, 9.749], [2.871, 8.321, 12.896], [5.812, 2.971, 5.597], [0.798, 5.55, 20.228], [0.676, 6.6, 23.788], [7.68, 6.6, 23.781], [4.179, 10.481, 22.31], [5.928, 2.645, 23.411], [7.679, 10.483, 22.312], [5.928, 4.116, 22.018], [9.431, 6.644, 21.825], [9.428, 2.645, 23.418], [7.433, 5.368, 20.193], [5.783, 6.937, 19.446], [6.282, 4.819, 15.208], [0.716, 10.299, 17.678], [5.93, 6.644, 21.825], [9.429, 4.116, 22.027], [5.116, 6.091, 16.217], [9.205, 7.38, 18.558], [4.688, 2.379, 19.361], [5.584, 9.329, 16.239], [7.679, 5.231, 22.308], [7.675, 3.793, 23.838], [4.574, 10.039, 17.925], [0.679, 5.233, 22.314], [9.393, 5.865, 19.652], [2.265, 0.65, 18.795], [7.731, 0.232, 20.206], [0.632, 3.614, 18.053], [2.688, 2.168, 19.912], [7.261, 2.415, 19.177], [6.995, 10.285, 17.778], [2.425, 1.396, 21.828], [2.428, 9.369, 22.027], [9.247, 1.787, 19.594], [9.345, 4.029, 18.82], [10.232, 1.76, 17.631], [0.677, 10.483, 22.314], [5.93, 1.393, 21.828], [5.942, 0.681, 19.28], [2.425, 6.647, 21.83], [1.556, 0.429, 16.027], [4.179, 5.232, 22.309], [9.522, 9.416, 16.878], [4.18, 6.598, 23.784], [7.2, 9.876, 15.153], [9.428, 9.367, 22.022], [4.179, 3.79, 23.836], [4.178, 10.448, 20.265], [5.929, 9.365, 22.021], [5.984, 3.927, 19.55], [0.936, 5.668, 17.74], [3.255, 6.069, 17.209], [0.678, 1.35, 23.789], [10.009, 10.356, 19.383], [8.387, 9.195, 18.77], [2.428, 2.645, 23.414], [2.503, 3.898, 18.857], [7.677, 9.042, 23.838], [0.675, 9.043, 23.839], [1.834, 8.7, 18.393], [5.84, 5.142, 18.066], [2.538, 6.018, 19.192], [2.427, 7.895, 23.415], [4.179, 9.04, 23.838], [0.679, 3.793, 23.841], [9.586, 0.209, 14.334], [7.679, 1.35, 23.787], [0.898, 6.511, 15.064], [4.178, 1.348, 23.783], [2.429, 4.118, 22.025], [9.428, 1.396, 21.831], [5.929, 7.894, 23.411], [9.428, 7.894, 23.411], [3.894, 7.741, 19.53], [0.652, 2.493, 19.954], [7.576, 3.983, 14.448], [1.203, 3.749, 16.066], [8.859, 7.765, 14.65], [5.038, 7.74, 15.211], [0.277, 1.983, 14.804], [3.651, 6.864, 12.924], [8.32, 2.464, 14.831], [3.331, 9.421, 18.998], [1.864, 5.465, 16.097], [8.907, 9.402, 15.211], [9.024, 4.957, 14.669], [5.915, 7.585, 17.521], [9.863, 6.429, 14.236], [4.412, 0.152, 15.26], [6.774, 3.266, 12.906], [3.813, 9.613, 12.455], [2.754, 0.102, 14.694], [2.399, 8.894, 14.362], [7.328, 0.917, 13.487], [3.313, 5.227, 14.909], [7.06, 8.279, 19.904]]}, "structure_after_r2SCAN": {"cell_angstrom": [10.5, 10.5, 29.0], "elements": "Si Si Si Si O Si O O O O O O O O Si O Si O O O O Si Si O Si O Si Si O Si O Si O O Si O O Si Si O Si O O O Si O Si O O O O O O O O Si O O O Si O O O O O O Si O O O Si O O O O Hf Hf Hf O O Hf O Hf O Hf O O Hf O O Hf Hf O O Hf Hf O O Hf Hf O O O O Hf O O Hf O Hf O O Hf O O O O O O O Hf O O O O Hf Hf O O O O O Hf Hf O O O O O O O O Hf Hf O O Ge O O O Dy O O Ge Ge Ge O O Ge O O O Ge O Dy O O", "tags": "10110101010010101001100110010000001010010001110011011111001011010101111012222222211112211112212111111122111221212121221211121121221112221212222211111111111111111111111", "positions_angstrom": [[3.939, 0.26, 11.524], [0.029, 0.477, 6.15], [5.162, 2.96, 12.139], [2.044, 2.12, 9.894], [0.359, 4.674, 5.511], [9.561, 2.582, 10.907], [9.82, 3.483, 7.533], [8.923, 1.317, 11.748], [0.684, 6.24, 7.72], [7.707, 9.662, 12.242], [0.181, 1.954, 5.498], [3.672, 9.9, 7.802], [10.416, 7.557, 9.891], [10.15, 7.222, 5.522], [4.4, 3.879, 9.441], [7.643, 7.976, 5.6], [10.325, 6.184, 9.095], [6.54, 6.491, 7.398], [8.519, 3.264, 5.23], [4.695, 10.221, 10.217], [1.537, 7.834, 11.861], [5.299, 6.483, 8.41], [2.772, 0.63, 7.201], [4.127, 4.037, 12.746], [8.938, 10.141, 11.351], [7.267, 3.893, 7.452], [9.726, 9.904, 8.671], [3.062, 5.152, 13.277], [4.418, 3.445, 7.901], [9.18, 8.419, 6.026], [9.658, 9.838, 5.35], [4.358, 3.107, 6.331], [4.987, 6.878, 5.319], [2.139, 1.494, 8.429], [0.249, 5.009, 11.831], [1.559, 10.446, 6.358], [1.775, 1.147, 13.774], [0.732, 6.16, 6.09], [6.57, 6.749, 5.809], [5.095, 7.96, 9.05], [3.713, 6.039, 5.982], [9.44, 8.628, 7.645], [3.912, 6.239, 7.586], [5.281, 3.027, 10.54], [3.965, 9.124, 9.211], [3.757, 4.847, 20.19], [8.556, 4.02, 8.407], [9.779, 0.637, 7.594], [4.926, 1.31, 12.429], [9.88, 6.193, 12.523], [2.232, 6.563, 5.589], [0.479, 2.242, 10.247], [5.163, 5.323, 9.552], [10.403, 9.558, 11.606], [8.52, 3.165, 9.804], [0.972, 8.686, 10.517], [7.074, 5.351, 5.159], [8.817, 5.601, 8.73], [9.886, 3.629, 12.122], [9.993, 3.36, 5.922], [0.416, 5.132, 10.237], [2.702, 1.175, 11.048], [3.708, 4.437, 5.634], [0.676, 9.845, 9.324], [3.584, 1.677, 6.242], [1.628, 4.777, 12.65], [7.146, 3.866, 5.828], [2.859, 3.56, 9.923], [2.618, 8.609, 9.912], [8.565, 10.112, 9.764], [2.712, 8.136, 12.872], [5.812, 2.971, 5.597], [0.192, 5.127, 20.236], [0.064, 6.137, 23.806], [7.067, 6.136, 23.799], [3.567, 10.018, 22.329], [5.316, 2.182, 23.429], [7.066, 10.02, 22.33], [5.316, 3.653, 22.036], [8.818, 6.181, 21.844], [8.815, 2.182, 23.436], [6.841, 4.926, 20.227], [5.236, 6.542, 19.48], [5.997, 4.569, 15.304], [0.184, 9.968, 17.633], [5.318, 6.18, 21.843], [8.817, 3.653, 22.045], [4.701, 5.758, 16.247], [8.707, 6.982, 18.575], [4.098, 1.967, 19.434], [5.165, 9.04, 16.257], [7.067, 4.768, 22.326], [7.062, 3.33, 23.856], [4.066, 9.632, 17.963], [0.067, 4.77, 22.332], [8.787, 5.462, 19.668], [1.708, 0.294, 18.799], [7.149, -0.214, 20.24], [0.084, 3.266, 18.046], [2.086, 1.776, 19.95], [6.683, 2.011, 19.252], [6.484, 9.918, 17.823], [1.813, 0.933, 21.846], [1.815, 8.906, 22.045], [8.698, 1.39, 19.572], [8.77, 3.654, 18.786], [9.718, 1.394, 17.654], [0.064, 10.02, 22.332], [5.318, 0.93, 21.846], [5.372, 0.28, 19.339], [1.812, 6.184, 21.848], [1.089, 0.105, 16.011], [3.566, 4.768, 22.328], [8.985, 9.07, 16.897], [3.568, 6.135, 23.802], [6.764, 9.632, 15.11], [8.815, 8.904, 22.04], [3.567, 3.328, 23.854], [3.592, 10.015, 20.291], [5.317, 8.902, 22.039], [5.383, 3.523, 19.555], [0.449, 5.295, 17.74], [2.796, 5.684, 17.273], [0.066, 0.887, 23.807], [9.46, 9.974, 19.386], [7.848, 8.781, 18.801], [1.816, 2.182, 23.432], [1.933, 3.497, 18.895], [7.065, 8.578, 23.857], [0.063, 8.58, 23.857], [1.282, 8.345, 18.376], [5.296, 4.756, 18.091], [1.97, 5.617, 19.215], [1.815, 7.432, 23.433], [3.567, 8.577, 23.856], [0.066, 3.33, 23.859], [9.216, -0.033, 14.416], [7.066, 0.887, 23.806], [0.561, 6.27, 15.137], [3.565, 0.886, 23.801], [1.816, 3.654, 22.043], [8.816, 0.933, 21.85], [5.317, 7.43, 23.429], [8.815, 7.431, 23.43], [3.335, 7.341, 19.556], [0.055, 2.136, 19.989], [7.298, 3.78, 14.491], [0.802, 3.418, 16.066], [8.492, 7.518, 14.614], [4.682, 7.428, 15.265], [-0.066, 1.744, 14.692], [3.492, 6.68, 12.966], [8.022, 2.25, 14.875], [2.787, 9.009, 18.986], [1.462, 5.129, 16.114], [8.462, 9.141, 15.198], [8.743, 4.752, 14.632], [5.463, 7.238, 17.597], [9.569, 6.231, 14.224], [3.991, -0.105, 15.37], [6.594, 3.142, 12.918], [3.624, 9.484, 12.489], [2.364, -0.159, 14.734], [2.114, 8.645, 14.313], [7.082, 0.73, 13.464], [2.991, 4.979, 14.937], [6.582, 7.808, 19.988]]}, "notes_on_the_results": {"known_limit": "Where our DFT code holds a lanthanide's 4f shell in the core, it uses pslibrary's PAW files with an added f projector. That projector was set by agreement with VASP, so a repeat in VASP isn't wholly independent. "}, "run_times": ["melt and quench of 2 cells with the learned potential PET-MAD, 64 runs (167 atoms): 2,056 to 4,812 s each on 4 vCPUs (AMD EPYC, Intel Xeon).", "r²SCAN relaxation in our DFT code, 127 runs (167 atoms): 103 to 2,742 s each on 16 vCPUs (AMD EPYC, Intel Xeon).", "HSE06 single point in our DFT code, 4 runs (167 atoms): 572 to 2,752 s each on 16 vCPUs (AMD EPYC, Intel Xeon)."]}